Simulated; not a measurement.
{"material": "amorphous Si₉₂Ti₈ oxide", "nominal_atomic_percent": {"O": 66.67, "Si": 30.67, "Ti": 2.67}, "how_its_cells_were_made": "The learned potential PET-MAD-S 1.6 cooled 6 melts of about 100 atoms (starting temperature 4400 to 4500 K) at 97 to 99 K/ps, with its pressure corrected to DFT's, to 45% of their starting temperature, and then to 300 K in a few ps. VASP, in r²SCAN+rVV10 without spin, then relaxed each glass's atoms and volume at 0 K. Springs kept the hot anions from pairing. So fast a quench leaves more disorder than a real glass has, and the composition may really crystallise or unmix.", "cell": "Number 2 of 6. One cell's values scatter about the glass's.", "atoms_in_the_cell": {"O": 66, "Si": 31, "Ti": 2}, "structure": {"method": "A learned potential's quench, last relaxed in r²SCAN+rVV10 by our DFT code.", "cubic_cell_side_angstrom": 11.281, "positions_angstrom": {"O": [[3.43, 6.69, 0.41], [8.04, 7.43, 5.24], [8.26, 10.83, 1.94], [11.12, 5.78, 11.09], [0.79, 4.43, 1.74], [2.7, 10.42, 3.75], [5.6, 8.93, 9.59], [1.29, 3.77, 8.3], [5.53, 10.82, 0.23], [10.41, 9.63, 8.57], [2.51, 8.12, 5.11], [8.78, 6.06, 9.62], [8.91, 5.68, 6.94], [3.82, 6.06, 5.66], [7.01, 8.78, 3.15], [6.74, 3.85, 4.84], [10.9, 2.06, 5.98], [2.99, 1.76, 8.32], [1.41, 6.05, 6.43], [6.41, 2.12, 0.66], [0.39, 3.76, 4.27], [5.55, 7.84, 5.13], [3.46, 1.36, 2.54], [11.08, 6.65, 8.65], [7.87, 10.72, 4.67], [9.79, 3.94, 8.59], [9.9, 10.61, 11.12], [1.73, 6.0, 3.79], [5.67, 6.14, 7.37], [0.95, 9.99, 10.44], [1.26, 1.3, 3.99], [7.72, 0.47, 10.63], [10.52, 6.98, 4.95], [5.24, 1.39, 9.7], [6.68, 6.13, 3.42], [4.11, 3.99, 7.71], [9.15, 0.42, 7.08], [0.13, 3.27, 10.63], [6.44, 10.11, 7.34], [2.73, 6.57, 9.15], [5.06, 3.47, 2.33], [10.92, 1.67, 8.63], [0.7, 8.73, 3.49], [1.38, 8.71, 7.61], [2.34, 4.59, 10.87], [4.06, 10.68, 8.42], [4.57, 2.38, 4.7], [9.55, 9.11, 3.48], [7.01, 4.38, 8.47], [3.22, 8.1, 2.61], [5.33, 8.3, 0.92], [0.56, 11.2, 7.06], [6.65, 1.47, 6.07], [6.69, 1.72, 3.34], [7.63, 3.92, 2.31], [1.54, 11.23, 1.53], [3.04, 9.35, 0.36], [10.68, 9.31, 5.88], [2.17, 2.84, 6.06], [10.25, 8.12, 10.67], [8.93, 5.11, 4.33], [7.61, 9.22, 11.28], [4.39, 8.34, 7.32], [2.89, 0.48, 10.57], [2.76, 3.76, 3.34], [4.83, 5.22, 9.85]], "Si": [[9.15, 6.26, 5.45], [2.3, 8.87, 3.7], [6.5, 2.77, 2.1], [1.36, 4.52, 3.23], [10.25, 6.64, 10.04], [7.5, 4.75, 3.7], [10.69, 8.53, 4.45], [8.17, 9.91, 3.28], [3.38, 5.75, 10.39], [4.85, 7.11, 6.37], [8.39, 10.61, 0.32], [0.9, 2.46, 5.09], [2.34, 6.5, 5.2], [3.79, 0.75, 9.25], [2.19, 0.45, 2.95], [11.18, 3.21, 9.02], [2.08, 10.62, 0.11], [3.74, 8.11, 1.09], [2.67, 3.16, 7.59], [0.13, 9.67, 7.28], [5.4, 4.86, 8.35], [8.56, 5.0, 8.38], [10.7, 9.59, 10.17], [6.19, 0.91, 10.92], [6.0, 9.29, 11.12], [5.15, 9.52, 8.14], [0.8, 4.52, 0.13], [10.65, 1.02, 7.19], [3.95, 2.74, 3.24], [6.81, 7.55, 4.18], [6.19, 2.33, 4.79]], "Ti": [[7.55, 11.22, 6.36], [1.41, 6.95, 7.99]]}}, "density": {"method": "The volume that VASP's r²SCAN+rVV10 gave after the learned potential's quench.", "known_error": "It was 4% from the measured density (root mean square) in 45 oxide glasses and dense films.", "g_per_cm3": 2.34}, "thermal_conductivity": {"method": "Calculated by the harmonic theory of Allen and Feldman, in r²SCAN+rVV10 without spin, by our plane-wave PAW DFT code. That relaxed the cell's atoms again at its volume, to 0.003 eV/Å, and found its force constants by perturbation theory, at 500 eV and Γ. They were interpolated to 4×4×4 wavevectors, with the long-ranged forces of the Born charges. A mode's diffusivity sums its couplings to the others by the heat flux, and we gave that sum's delta function a Gaussian's standard deviation of 1.5 meV, which is four spacings of the lower half of the modes. The modes have Bose–Einstein statistics, and the structure is frozen at every temperature. Anharmonicity, the long free paths of sound waves, any electrons' heat and a film's interfaces are left out.", "known_error": "It usually reads low, and it failed its check on films. For about 55 bulk oxide glasses at room temperature, it gave a median 0.8 of the measured value, and 0.65 to 1.1 for eight in ten. About a quarter of those were measured as diffusivities, which we multiplied by our own heat capacities. For 19 oxide and nitride films the median was 0.8 too, but that range was 0.5 to 1.6, and it predicted the changes between one laboratory's films no better than assuming none. In–Zn and In–Ga–Zn oxides read 0.45 to 0.75, and no oxide of Hf or Zr could be checked. Other temperatures are nearly unchecked, and the cold values can be much lower still, as Si₃N₄'s was at 100 K.", "at_300_k_w_per_m_k": 0.932, "along_x_y_and_z_at_300_k_w_per_m_k": [0.858, 0.927, 1.01], "by_temperature_w_per_m_k": {"100 K": 0.466, "150 K": 0.647, "200 K": 0.773, "250 K": 0.863, "300 K": 0.932, "400 K": 1.03, "500 K": 1.09, "600 K": 1.12}}, "dielectric_response": {"method": "Perturbation theory in r²SCAN+rVV10 by our DFT code, on a shifted 2×2×2 mesh, with the ions' part from the harmonic modes at Γ. One soft mode can dominate that part in a cell.", "known_error": "These weren't themselves checked against measurements. In 356 oxide cells both constants were a median 2% above those of a method in VASP, whose static constant erred by about 25% against measured oxides. That one was 1.6 to 1.8 times too high for five of nine films with much La or Zr, and only 0.4 to 0.6 of the four highest measured constants, those of Nb₂O₅, SrTa₂O₆, LaLuO₃ and a bismuth borate.", "electronic_dielectric_constant": 2.27, "static_dielectric_constant": 4.1, "mean_born_charges_e": {"O": -1.64, "Si": 3.26, "Ti": 3.59}}, "run_times": ["r²SCAN+rVV10 relaxation, perturbation theory with a field and Allen–Feldman sums in our DFT code (99 atoms): 418 s on 16 vCPUs (AMD EPYC)."]}